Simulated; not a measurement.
{"formula": "Co3Al9Si", "space_group": "P6_3/mmc", "property": "orbital make-up of the electronic states", "method": {"name": "r²SCAN, with Löwdin's projections of the states", "program": "our DFT code", "known_error": "In our tests on 61 crystals, our DFT code and VASP agreed within 0.05 eV on a centre and 1 point on a share nine times in ten, but another choice of orbitals often changes a share by 10 to 60% of itself, and typically moves a centre by 0.1 eV, or by 0.3 for an early metal's d and 0.7 for a metal's p."}, "notes": ["Our DFT code projects the states on free atoms' orbitals, made orthogonal by Löwdin's method, and our own script averages over energy, so counts and shares are approximate.", "A shell's centre is the mean energy of the middle 80% of its filled states, over all its element's atoms, and its marks are the means around their 10% and 90% points. Its count includes its share of the bonds, so a formally empty shell has one too.", "Energies are from the Fermi level, and states are counted down to −12 eV, or −17 for Al 3p and Si 3p. A shell may have gaps between its marks, so its centre is a mean and needn't be a level. Weight in a distant band can pull a mark far out, and the centre too.", "Densities of states are of both spins, and are converged to about 5%, except beside narrow peaks and in dips. Those at the Fermi level are averaged over about 0.1 eV, so beside a steep edge they take in its tail.", "The rest of the states lies in shells that aren't named, such as most elements' outer s, or in no orbital, as between the atoms. Most metals' empty p shells aren't projected on, so their neighbours' counts and shares take in part of that weight.", "The remaining notes are on the crystal's structure and ground state.", "r²SCAN puts the magnetic metals Cr, Fe and Co too low in energy beside many of their compounds, so one that has been made can seem unstable, most of all where that element is among its competing phases."], "values": {"filled_shells": {"Co 3d": {"electrons_per_atom": 8.1, "centre_eV": -2.3, "lower_mark_eV": -4.3, "upper_mark_eV": -0.9}, "Al 3p": {"electrons_per_atom": 2.2, "centre_eV": -4.78, "lower_mark_eV": -9.5, "upper_mark_eV": -1.3}, "Si 3p": {"electrons_per_atom": 2.9, "centre_eV": -5.23, "lower_mark_eV": -8.7, "upper_mark_eV": -1.8}}, "states_at_the_fermi_level_per_eV_per_atom": 0.24, "mean_states_per_eV_per_atom_in_ranges_from_the_fermi_level": {"−1.5 to 0 eV": 0.47, "−0.3 to 0 eV": 0.34, "0 to 0.3 eV": 0.22, "0 to 1.5 eV": 0.4}, "shares_at_the_fermi_level_percent": {"Al 3p": 40, "Co 3d": 32, "Si 3p": 4, "the rest": 24}, "states_at_the_fermi_level_per_eV_per_atom_of_its_element": {"Co 3d": 0.33, "Al 3p": 0.14, "Si 3p": 0.13}}, "structure": {"cell": {"a": 7.39, "c": 7.389}, "sites": [["Co", "6h", 0.1209, 0.2418, 0.25], ["Al", "6h", 0.4594, 0.9188, 0.25], ["Al", "12k", 0.2021, 0.4042, 0.5625], ["Si", "2a", 0, 0, 0]], "relaxed_in": "r²SCAN", "starting_structure": "a guess, made by putting other elements into another crystal's structure, and relaxing or resizing it with learned potentials"}, "ground_state": {"method": "r²SCAN", "program": "our DFT code", "energy_above_hull_meV_per_atom": 8, "magnetic_order": "none"}, "notes_on_the_results": {"notes": ["Within 1.5 eV of the Fermi level the density of states, per eV and atom and averaged over about 0.1 eV, is highest (0.82) at −1.45 eV. Within 1.5 eV of the Fermi level it is lowest (0.21) at +0.10 eV."]}, "run_times": {"this_property": ["Our DFT code, r²SCAN single point with density of states (26 atoms, 180 k-points, 900-point k-mesh for the density of states): 25 s on 16 vCPUs (AMD EPYC)."]}}